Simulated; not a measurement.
{"material": "amorphous Si₀.₆Pr₀.₄O₁.₈ on GaN", "family": "amorphous insulators on GaN and silicon carbide", "design": {"channel": "GaN", "host": "Si", "guest": "Pr", "share": 0.4, "nitrogen": 0}, "what": "one periodic stack of amorphous Si₀.₆Pr₀.₄O₁.₈ and GaN(0001), with two interfaces", "formula": "Ga120Pr16H18N120O81Si24", "method": "Quenched from the melt with the learned potential PET-MAD, and partly relaxed in r²SCAN (our DFT code) with the channel's inner planes held. The barriers use this stack's line-up, HSE06 edges for the channel, and dielectric-dependent PBE0 edges for the vibrating glass. The channel is two mirrored halves, whose backs are capped with hydrogen and face each other across a gap.", "check_against_measurements": {"summary": "Barriers for holes were compared with 18 photoemission values from three groups, mostly of simple oxides on GaN. A change of insulator within one group's values was 0.63 eV off, against 1.03 eV for predicting no change, but among the metal oxides alone it was hardly better than predicting no change. Barriers for electrons failed the same check (1.6 eV off, no better than no change), and oxynitrides, the interface's own dipole and the other properties are unchecked.", "properties": {"barrier for holes": {"bar": "missed, with an error in a change of 0.63 eV, where 0.5 was allowed and predicting no change gives 1.03", "least_change_taken_as_resolved": "0.65 eV"}}, "failed": {"barrier for electrons": "an error in a change of 1.63 eV, against a bar of 0.50 and 1.60 for predicting no change"}}, "known_limit": "Against 12 measured cases on GaN and SiC, ten of this method's conduction edges were within about 0.8 eV, as often high as low. MgO's was about 3 eV too low, and that of an oxide of Al and Ti 1.5 eV too high. So a change in the barrier for electrons between insulators was no better than predicting none. Where our DFT code holds a lanthanide's 4f shell in the core, it uses pslibrary's PAW files with an added f projector. That projector was set by agreement with VASP, so a repeat in VASP isn't wholly independent.", "caveats": ["The learned potential treated Pr as La. DFT has Pr with its 4f shell in the core, so the edges leave out any 4f levels.", "By our own rule, a cell is partly crystallised if its cations' strongest Bragg peak is over half a perfect crystal's. Glassy ones have 0.15 to 0.4 of it, and some lie between.", "The hybrid's gaps of these glasses can miss those of real films by about 2 eV either way. Silica's is 9.9 eV against a measured 8.9 (Afanas'ev and Stesmans, 2000), and MgO's barriers on GaN are 2.3 eV for holes and 0.1 for electrons, against a measured 1.2 and 2.8 (Supardan and colleagues, 2019)."], "against_photoemission": "This very pair wasn't compared. In the check's SiO₂ on GaN, the barrier for holes is within 0.1 eV of the median of 2 series of measurements (whose values span 1.2 eV). This design may miss by another amount.", "quench_ps": 13.8, "partly_crystallised": false, "strongest_bragg_peak_of_the_cations": 0.216, "barriers_ev": {"electrons": 2.713, "holes": 1.32}, "r2scan_gap_at_one_k_point_ev": 1.926, "largest_force_left_ev_angstrom": 0.118, "structure_from_learned_potential": {"lattice_angstrom": [[9.567, 5.524, 0.0], [-9.567, 5.524, 0.0], [0.0, 0.0, 47.698]], "sites_fractional": [["Ga", 0.9995, 0.5037, 0.5883], ["Ga", 0.1648, 0.8337, 0.5881], ["Ga", 0.0009, 0.0031, 0.5905], ["Ga", 0.1706, 0.3346, 0.5887], ["Ga", 0.33, 0.6648, 0.5833], ["Ga", 0.3382, 0.1727, 0.5919], ["Ga", 0.4993, 0.5027, 0.5847], ["Ga", 0.6663, 0.8321, 0.5867], ["Ga", 0.4973, 0.9963, 0.5863], ["Ga", 0.6644, 0.3344, 0.5864], ["Ga", 0.835, 0.6685, 0.5882], ["Ga", 0.8257, 0.1599, 0.5897], ["N", 0.1629, 0.6678, 0.5734], ["N", 0.3318, 0.0029, 0.5764], ["N", 0.1709, 0.1682, 0.5762], ["N", 0.3299, 0.497, 0.5721], ["N", 0.4997, 0.8309, 0.5729], ["N", 0.4978, 0.3339, 0.5743], ["N", 0.6708, 0.6686, 0.5743], ["N", 0.8342, 0.0013, 0.575], ["N", 0.6649, 0.1659, 0.5745], ["N", 0.8323, 0.5009, 0.5743], ["N", 0.9999, 0.8369, 0.5753], ["N", 0.9972, 0.3312, 0.5781], ["Ga", 0.1654, 0.6669, 0.533], ["Ga", 0.3327, 0.001, 0.5344], ["Ga", 0.1678, 0.1667, 0.5348], ["Ga", 0.3324, 0.4988, 0.5323], ["Ga", 0.5006, 0.8333, 0.5326], ["Ga", 0.4988, 0.3322, 0.5335], ["Ga", 0.6681, 0.6674, 0.5332], ["Ga", 0.8344, 0.0007, 0.534], ["Ga", 0.6671, 0.1666, 0.5336], ["Ga", 0.8333, 0.5005, 0.5336], ["Ga", 0.9999, 0.8343, 0.5342], ["Ga", 0.9997, 0.3328, 0.5347], ["N", 0.0, 0.5, 0.5204], ["N", 0.1667, 0.8333, 0.5204], ["N", 0.0, 0.0, 0.5204], ["N", 0.1667, 0.3333, 0.5204], ["N", 0.3333, 0.6667, 0.5204], ["N", 0.3333, 0.1667, 0.5204], ["N", 0.5, 0.5, 0.5204], ["N", 0.6667, 0.8333, 0.5204], ["N", 0.5, 0.0, 0.5204], ["N", 0.6667, 0.3333, 0.5204], ["N", 0.8333, 0.6667, 0.5204], ["N", 0.8333, 0.1667, 0.5204], ["Ga", 0.0, 0.5, 0.4793], ["Ga", 0.1667, 0.8333, 0.4793], ["Ga", 0.0, 0.0, 0.4793], ["Ga", 0.1667, 0.3333, 0.4793], ["Ga", 0.3333, 0.6667, 0.4793], ["Ga", 0.3333, 0.1667, 0.4793], ["Ga", 0.5, 0.5, 0.4793], ["Ga", 0.6667, 0.8333, 0.4793], ["Ga", 0.5, 0.0, 0.4793], ["Ga", 0.6667, 0.3333, 0.4793], ["Ga", 0.8333, 0.6667, 0.4793], ["Ga", 0.8333, 0.1667, 0.4793], ["N", 0.1667, 0.6667, 0.4659], ["N", 0.3333, 1.0, 0.4659], ["N", 0.1667, 0.1667, 0.4659], ["N", 0.3333, 0.5, 0.4659], ["N", 0.5, 0.8333, 0.4659], ["N", 0.5, 0.3333, 0.4659], ["N", 0.6667, 0.6667, 0.4659], ["N", 0.8333, 1.0, 0.4659], ["N", 0.6667, 0.1667, 0.4659], ["N", 0.8333, 0.5, 0.4659], ["N", 0.0, 0.8333, 0.4659], ["N", 1.0, 0.3333, 0.4659], ["Ga", 0.1667, 0.6667, 0.4249], ["Ga", 0.3333, 1.0, 0.4249], ["Ga", 0.1667, 0.1667, 0.4249], ["Ga", 0.3333, 0.5, 0.4249], ["Ga", 0.5, 0.8333, 0.4249], ["Ga", 0.5, 0.3333, 0.4249], ["Ga", 0.6667, 0.6667, 0.4249], ["Ga", 0.8333, 1.0, 0.4249], ["Ga", 0.6667, 0.1667, 0.4249], ["Ga", 0.8333, 0.5, 0.4249], ["Ga", 0.0, 0.8333, 0.4249], ["Ga", 1.0, 0.3333, 0.4249], ["N", 0.0, 0.5, 0.4115], ["N", 0.1667, 0.8333, 0.4115], ["N", 0.0, 0.0, 0.4115], ["N", 0.1667, 0.3333, 0.4115], ["N", 0.3333, 0.6667, 0.4115], ["N", 0.3333, 0.1667, 0.4115], ["N", 0.5, 0.5, 0.4115], ["N", 0.6667, 0.8333, 0.4115], ["N", 0.5, 0.0, 0.4115], ["N", 0.6667, 0.3333, 0.4115], ["N", 0.8333, 0.6667, 0.4115], ["N", 0.8333, 0.1667, 0.4115], ["Ga", 0.0, 0.5, 0.3704], ["Ga", 0.1667, 0.8333, 0.3704], ["Ga", 0.0, 0.0, 0.3704], ["Ga", 0.1667, 0.3333, 0.3704], ["Ga", 0.3333, 0.6667, 0.3704], ["Ga", 0.3333, 0.1667, 0.3704], ["Ga", 0.5, 0.5, 0.3704], ["Ga", 0.6667, 0.8333, 0.3704], ["Ga", 0.5, 0.0, 0.3704], ["Ga", 0.6667, 0.3333, 0.3704], ["Ga", 0.8333, 0.6667, 0.3704], ["Ga", 0.8333, 0.1667, 0.3704], ["N", 0.1667, 0.6667, 0.357], ["N", 0.3333, 1.0, 0.357], ["N", 0.1667, 0.1667, 0.357], ["N", 0.3333, 0.5, 0.357], ["N", 0.5, 0.8333, 0.357], ["N", 0.5, 0.3333, 0.357], ["N", 0.6667, 0.6667, 0.357], ["N", 0.8333, 1.0, 0.357], ["N", 0.6667, 0.1667, 0.357], ["N", 0.8333, 0.5, 0.357], ["N", 0.0, 0.8333, 0.357], ["N", 1.0, 0.3333, 0.357], ["H", 0.3333, 1.0, 0.3356], ["H", 0.1667, 0.1667, 0.3356], ["H", 0.3333, 0.5, 0.3356], ["H", 0.5, 0.8333, 0.3356], ["H", 0.6667, 0.6667, 0.3356], ["H", 0.6667, 0.1667, 0.3356], ["H", 0.8333, 0.5, 0.3356], ["H", 0.0, 0.8333, 0.3356], ["H", 1.0, 0.3333, 0.3356], ["Ga", 0.9948, 0.4932, 0.0093], ["Ga", 0.1569, 0.8213, 0.0014], ["Ga", 0.0031, 0.001, 0.9977], ["Ga", 0.164, 0.3373, 0.9979], ["Ga", 0.3379, 0.6658, 0.0017], ["Ga", 0.3285, 0.1656, 0.0029], ["Ga", 0.4992, 0.4948, 0.9984], ["Ga", 0.6662, 0.8312, 0.0005], ["Ga", 0.4962, 0.998, 0.0], ["Ga", 0.6612, 0.329, 0.0006], ["Ga", 0.8317, 0.6698, 0.9977], ["Ga", 0.8267, 0.1627, 0.9962], ["N", 0.1666, 0.6592, 0.0148], ["N", 0.3266, 0.9935, 0.0131], ["N", 0.1636, 0.1709, 0.0134], ["N", 0.3347, 0.4976, 0.0128], ["N", 0.5003, 0.8343, 0.0145], ["N", 0.4983, 0.3318, 0.0147], ["N", 0.6619, 0.6624, 0.013], ["N", 0.8339, 0.9999, 0.0116], ["N", 0.6636, 0.1638, 0.0129], ["N", 0.8293, 0.4995, 0.0127], ["N", 0.9963, 0.8326, 0.0136], ["N", 0.9924, 0.325, 0.0141], ["Ga", 0.1688, 0.6678, 0.056], ["Ga", 0.3331, 0.9993, 0.0545], ["Ga", 0.1654, 0.167, 0.0542], ["Ga", 0.3338, 0.4988, 0.054], ["Ga", 0.5009, 0.834, 0.0549], ["Ga", 0.4999, 0.334, 0.055], ["Ga", 0.6655, 0.6659, 0.0539], ["Ga", 0.834, 0.0004, 0.0532], ["Ga", 0.6671, 0.166, 0.0539], ["Ga", 0.8303, 0.5006, 0.0551], ["Ga", 0.9988, 0.8338, 0.0541], ["Ga", 0.9991, 0.329, 0.0551], ["N", 0.0, 0.5, 0.0679], ["N", 0.1667, 0.8333, 0.0679], ["N", 0.0, 0.0, 0.0679], ["N", 0.1667, 0.3333, 0.0679], ["N", 0.3333, 0.6667, 0.0679], ["N", 0.3333, 0.1667, 0.0679], ["N", 0.5, 0.5, 0.0679], ["N", 0.6667, 0.8333, 0.0679], ["N", 0.5, 0.0, 0.0679], ["N", 0.6667, 0.3333, 0.0679], ["N", 0.8333, 0.6667, 0.0679], ["N", 0.8333, 0.1667, 0.0679], ["Ga", 0.0, 0.5, 0.1089], ["Ga", 0.1667, 0.8333, 0.1089], ["Ga", 0.0, 0.0, 0.1089], ["Ga", 0.1667, 0.3333, 0.1089], ["Ga", 0.3333, 0.6667, 0.1089], ["Ga", 0.3333, 0.1667, 0.1089], ["Ga", 0.5, 0.5, 0.1089], ["Ga", 0.6667, 0.8333, 0.1089], ["Ga", 0.5, 0.0, 0.1089], ["Ga", 0.6667, 0.3333, 0.1089], ["Ga", 0.8333, 0.6667, 0.1089], ["Ga", 0.8333, 0.1667, 0.1089], ["N", 0.1667, 0.6667, 0.1223], ["N", 0.3333, 1.0, 0.1223], ["N", 0.1667, 0.1667, 0.1223], ["N", 0.3333, 0.5, 0.1223], ["N", 0.5, 0.8333, 0.1223], ["N", 0.5, 0.3333, 0.1223], ["N", 0.6667, 0.6667, 0.1223], ["N", 0.8333, 1.0, 0.1223], ["N", 0.6667, 0.1667, 0.1223], ["N", 0.8333, 0.5, 0.1223], ["N", 0.0, 0.8333, 0.1223], ["N", 1.0, 0.3333, 0.1223], ["Ga", 0.1667, 0.6667, 0.1634], ["Ga", 0.3333, 1.0, 0.1634], ["Ga", 0.1667, 0.1667, 0.1634], ["Ga", 0.3333, 0.5, 0.1634], ["Ga", 0.5, 0.8333, 0.1634], ["Ga", 0.5, 0.3333, 0.1634], ["Ga", 0.6667, 0.6667, 0.1634], ["Ga", 0.8333, 1.0, 0.1634], ["Ga", 0.6667, 0.1667, 0.1634], ["Ga", 0.8333, 0.5, 0.1634], ["Ga", 0.0, 0.8333, 0.1634], ["Ga", 1.0, 0.3333, 0.1634], ["N", 0.0, 0.5, 0.1768], ["N", 0.1667, 0.8333, 0.1768], ["N", 0.0, 0.0, 0.1768], ["N", 0.1667, 0.3333, 0.1768], ["N", 0.3333, 0.6667, 0.1768], ["N", 0.3333, 0.1667, 0.1768], ["N", 0.5, 0.5, 0.1768], ["N", 0.6667, 0.8333, 0.1768], ["N", 0.5, 0.0, 0.1768], ["N", 0.6667, 0.3333, 0.1768], ["N", 0.8333, 0.6667, 0.1768], ["N", 0.8333, 0.1667, 0.1768], ["Ga", 0.0, 0.5, 0.2178], ["Ga", 0.1667, 0.8333, 0.2178], ["Ga", 0.0, 0.0, 0.2178], ["Ga", 0.1667, 0.3333, 0.2178], ["Ga", 0.3333, 0.6667, 0.2178], ["Ga", 0.3333, 0.1667, 0.2178], ["Ga", 0.5, 0.5, 0.2178], ["Ga", 0.6667, 0.8333, 0.2178], ["Ga", 0.5, 0.0, 0.2178], ["Ga", 0.6667, 0.3333, 0.2178], ["Ga", 0.8333, 0.6667, 0.2178], ["Ga", 0.8333, 0.1667, 0.2178], ["N", 0.1667, 0.6667, 0.2312], ["N", 0.3333, 1.0, 0.2312], ["N", 0.1667, 0.1667, 0.2312], ["N", 0.3333, 0.5, 0.2312], ["N", 0.5, 0.8333, 0.2312], ["N", 0.5, 0.3333, 0.2312], ["N", 0.6667, 0.6667, 0.2312], ["N", 0.8333, 1.0, 0.2312], ["N", 0.6667, 0.1667, 0.2312], ["N", 0.8333, 0.5, 0.2312], ["N", 0.0, 0.8333, 0.2312], ["N", 1.0, 0.3333, 0.2312], ["H", 0.3333, 1.0, 0.2526], ["H", 0.1667, 0.1667, 0.2526], ["H", 0.3333, 0.5, 0.2526], ["H", 0.5, 0.8333, 0.2526], ["H", 0.6667, 0.6667, 0.2526], ["H", 0.6667, 0.1667, 0.2526], ["H", 0.8333, 0.5, 0.2526], ["H", 0.0, 0.8333, 0.2526], ["H", 1.0, 0.3333, 0.2526], ["Pr", 0.2419, 0.6364, 0.79], ["Si", 0.9592, 0.4774, 0.7475], ["O", 0.6132, 0.2156, 0.8702], ["O", 0.5625, 0.1855, 0.6685], ["O", 0.9799, 0.5259, 0.6268], ["O", 0.8108, 0.6757, 0.9609], ["O", 0.3459, 0.1759, 0.9642], ["O", 0.4042, 0.7011, 0.7503], ["O", 0.0453, 0.0246, 0.9603], ["O", 0.2984, 0.853, 0.7004], ["O", 0.4915, 0.9712, 0.9611], ["Si", 0.4838, 0.3077, 0.9499], ["O", 0.1695, 0.2384, 0.7517], ["Si", 0.3165, 0.341, 0.7678], ["O", 0.0036, 0.1583, 0.7131], ["O", 0.6275, 0.3142, 0.9623], ["Si", 0.8808, 0.6052, 0.8846], ["O", 0.491, 0.5414, 0.6218], ["O", 0.693, 0.9505, 0.7274], ["O", 0.2568, 0.8013, 0.9123], ["O", 0.0894, 0.6321, 0.7556], ["O", 0.9504, 0.7646, 0.8989], ["Pr", 0.3776, 0.1809, 0.8713], ["O", 0.4334, 0.1128, 0.7361], ["O", 0.8703, 0.9434, 0.9069], ["Si", 0.2656, 0.9368, 0.8148], ["O", 0.8309, 0.1949, 0.8804], ["Pr", 0.7296, 0.2743, 0.9197], ["Si", 0.5227, 0.2801, 0.6484], ["O", 0.4938, 0.5389, 0.8941], ["Si", 0.7753, 0.869, 0.7243], ["Si", 0.346, 0.5203, 0.6355], ["Si", 0.3613, 0.7601, 0.8982], ["O", 0.3005, 0.6265, 0.621], ["O", 0.9057, 0.3601, 0.7731], ["Si", 0.8866, 0.39, 0.8064], ["O", 0.0234, 0.4146, 0.7244], ["O", 0.1381, 0.0264, 0.8926], ["Pr", 0.1224, 0.5703, 0.9405], ["Si", 0.337, 0.4811, 0.8858], ["O", 0.8103, 0.8252, 0.6942], ["O", 0.6333, 0.8231, 0.9617], ["O", 0.996, 0.57, 0.8748], ["O", 0.2871, 0.4102, 0.7958], ["O", 0.9754, 0.3823, 0.9171], ["O", 0.7955, 0.2232, 0.7024], ["Pr", 0.0414, 0.3966, 0.8657], ["O", 0.3712, 0.1994, 0.6313], ["O", 0.1819, 0.0141, 0.8225], ["O", 0.7898, 0.4597, 0.8054], ["O", 0.7609, 0.9442, 0.799], ["Si", 0.9605, 0.2739, 0.7053], ["O", 0.2991, 0.4876, 0.8506], ["Pr", 0.7391, 0.5715, 0.7752], ["O", 0.1442, 0.8007, 0.6268], ["Si", 0.0832, 0.084, 0.7322], ["Si", 0.2676, 0.3543, 0.8294], ["O", 0.3894, 0.5844, 0.6665], ["O", 0.0152, 0.0338, 0.6278], ["O", 0.439, 0.4758, 0.7508], ["Si", 0.3365, 0.0908, 0.7619], ["O", 0.666, 0.8465, 0.6256], ["O", 0.8114, 0.2572, 0.8285], ["O", 0.9243, 0.8956, 0.8541], ["Si", 0.4981, 0.8336, 0.9515], ["O", 0.142, 0.3778, 0.9619], ["O", 0.6517, 0.3323, 0.6246], ["O", 0.401, 0.7967, 0.8661], ["O", 0.3821, 0.244, 0.7764], ["O", 0.2198, 0.3626, 0.6275], ["O", 0.2785, 0.5868, 0.8987], ["O", 0.8251, 0.1764, 0.9581], ["O", 0.1659, 0.0147, 0.755], ["O", 0.6387, 0.0086, 0.8477], ["O", 0.3832, 0.3146, 0.8373], ["O", 0.1382, 0.0405, 0.7038], ["Pr", 0.8148, 0.331, 0.6593], ["O", 0.6622, 0.706, 0.7377], ["Pr", 0.1953, 0.9581, 0.9377], ["O", 0.4956, 0.9566, 0.6239], ["O", 0.1953, 0.7722, 0.8165], ["Pr", 0.9966, 0.0266, 0.8037], ["Pr", 0.1203, 0.1649, 0.6625], ["O", 0.4739, 0.2563, 0.9178], ["Si", 0.973, 0.9173, 0.8876], ["O", 0.5595, 0.4221, 0.6651], ["Pr", 0.6925, 0.6796, 0.9257], ["Si", 0.7191, 0.1718, 0.8563], ["Si", 0.8088, 0.7458, 0.8393], ["Pr", 0.6519, 0.6606, 0.6625], ["O", 0.3453, 0.9851, 0.7844], ["O", 0.7714, 0.1236, 0.6291], ["O", 0.0172, 0.3131, 0.6729], ["Si", 0.4777, 0.9055, 0.8414], ["O", 0.9263, 0.9435, 0.7432], ["O", 0.8561, 0.6784, 0.6279], ["O", 0.1049, 0.236, 0.8316], ["O", 0.4828, 0.8159, 0.8143], ["O", 0.7745, 0.5041, 0.9083], ["O", 0.6584, 0.7409, 0.8374], ["Si", 0.9954, 0.6741, 0.6394], ["Pr", 0.0949, 0.8055, 0.7165], ["Si", 0.6274, 0.8052, 0.8092], ["O", 0.7908, 0.6188, 0.8584], ["O", 0.5692, 0.6716, 0.7871], ["Si", 0.6377, 0.969, 0.6382], ["O", 0.0084, 0.6709, 0.6729], ["O", 0.5034, 0.8212, 0.9172], ["Si", 0.5109, 0.6487, 0.7541], ["O", 0.5841, 0.9199, 0.6697], ["O", 0.8402, 0.5147, 0.7383], ["O", 0.4002, 0.9971, 0.8374], ["O", 0.3573, 0.6921, 0.9627], ["O", 0.0451, 0.4752, 0.8178], ["Pr", 0.0066, 0.1825, 0.9306], ["O", 0.8643, 0.7575, 0.8074], ["Pr", 0.3272, 0.7785, 0.66], ["O", 0.4957, 0.4567, 0.9592], ["O", 0.2124, 0.3275, 0.8941], ["O", 0.1246, 0.768, 0.9646], ["Pr", 0.5596, 0.0395, 0.7115]]}, "structure_after_r2scan": {"lattice_angstrom": [[9.567, 5.524, 0.0], [-9.567, 5.524, 0.0], [0.0, 0.0, 47.698]], "sites_fractional": [["Ga", 0.0005, 0.5042, 0.589], ["Ga", 0.1658, 0.8341, 0.5879], ["Ga", 0.0022, 0.0036, 0.5911], ["Ga", 0.1718, 0.3342, 0.5897], ["Ga", 0.3298, 0.6642, 0.5837], ["Ga", 0.3395, 0.173, 0.5923], ["Ga", 0.4998, 0.5029, 0.5851], ["Ga", 0.6666, 0.8318, 0.587], ["Ga", 0.4975, 0.9963, 0.5863], ["Ga", 0.6656, 0.335, 0.5868], ["Ga", 0.8366, 0.6689, 0.5891], ["Ga", 0.8265, 0.1597, 0.5896], ["N", 0.163, 0.6674, 0.5735], ["N", 0.3326, 0.0034, 0.5763], ["N", 0.1723, 0.1689, 0.5764], ["N", 0.3299, 0.4966, 0.5723], ["N", 0.4998, 0.8304, 0.573], ["N", 0.499, 0.3345, 0.5745], ["N", 0.6722, 0.6688, 0.5746], ["N", 0.8347, 0.001, 0.5751], ["N", 0.6655, 0.1662, 0.5746], ["N", 0.8338, 0.5016, 0.5747], ["N", 0.0004, 0.8369, 0.5754], ["N", 0.9984, 0.3316, 0.5785], ["Ga", 0.1653, 0.6668, 0.5331], ["Ga", 0.3327, 0.0012, 0.5345], ["Ga", 0.168, 0.1669, 0.5351], ["Ga", 0.3322, 0.4986, 0.5326], ["Ga", 0.5006, 0.8332, 0.5328], ["Ga", 0.4988, 0.3323, 0.5338], ["Ga", 0.6684, 0.6675, 0.5336], ["Ga", 0.8345, 0.0006, 0.5342], ["Ga", 0.6671, 0.1668, 0.5337], ["Ga", 0.8335, 0.5008, 0.5339], ["Ga", 0.9997, 0.8343, 0.5344], ["Ga", 0.0001, 0.3331, 0.535], ["N", 0.0, 0.5, 0.5204], ["N", 0.1667, 0.8333, 0.5204], ["N", 0.0, 0.0, 0.5204], ["N", 0.1667, 0.3333, 0.5204], ["N", 0.3333, 0.6667, 0.5204], ["N", 0.3333, 0.1667, 0.5204], ["N", 0.5, 0.5, 0.5204], ["N", 0.6667, 0.8333, 0.5204], ["N", 0.5, 0.0, 0.5204], ["N", 0.6667, 0.3333, 0.5204], ["N", 0.8333, 0.6667, 0.5204], ["N", 0.8333, 0.1667, 0.5204], ["Ga", 0.0, 0.5, 0.4793], ["Ga", 0.1667, 0.8333, 0.4793], ["Ga", 0.0, 0.0, 0.4793], ["Ga", 0.1667, 0.3333, 0.4793], ["Ga", 0.3333, 0.6667, 0.4793], ["Ga", 0.3333, 0.1667, 0.4793], ["Ga", 0.5, 0.5, 0.4793], ["Ga", 0.6667, 0.8333, 0.4793], ["Ga", 0.5, 0.0, 0.4793], ["Ga", 0.6667, 0.3333, 0.4793], ["Ga", 0.8333, 0.6667, 0.4793], ["Ga", 0.8333, 0.1667, 0.4793], ["N", 0.1667, 0.6667, 0.4659], ["N", 0.3333, 1.0, 0.4659], ["N", 0.1667, 0.1667, 0.4659], ["N", 0.3333, 0.5, 0.4659], ["N", 0.5, 0.8333, 0.4659], ["N", 0.5, 0.3333, 0.4659], ["N", 0.6667, 0.6667, 0.4659], ["N", 0.8333, 1.0, 0.4659], ["N", 0.6667, 0.1667, 0.4659], ["N", 0.8333, 0.5, 0.4659], ["N", 0.0, 0.8333, 0.4659], ["N", 1.0, 0.3333, 0.4659], ["Ga", 0.1667, 0.6667, 0.4249], ["Ga", 0.3333, 1.0, 0.4249], ["Ga", 0.1667, 0.1667, 0.4249], ["Ga", 0.3333, 0.5, 0.4249], ["Ga", 0.5, 0.8333, 0.4249], ["Ga", 0.5, 0.3333, 0.4249], ["Ga", 0.6667, 0.6667, 0.4249], ["Ga", 0.8333, 1.0, 0.4249], ["Ga", 0.6667, 0.1667, 0.4249], ["Ga", 0.8333, 0.5, 0.4249], ["Ga", 0.0, 0.8333, 0.4249], ["Ga", 1.0, 0.3333, 0.4249], ["N", 0.0, 0.5, 0.4115], ["N", 0.1667, 0.8333, 0.4115], ["N", 0.0, 0.0, 0.4115], ["N", 0.1667, 0.3333, 0.4115], ["N", 0.3333, 0.6667, 0.4115], ["N", 0.3333, 0.1667, 0.4115], ["N", 0.5, 0.5, 0.4115], ["N", 0.6667, 0.8333, 0.4115], ["N", 0.5, 0.0, 0.4115], ["N", 0.6667, 0.3333, 0.4115], ["N", 0.8333, 0.6667, 0.4115], ["N", 0.8333, 0.1667, 0.4115], ["Ga", 0.0, 0.5, 0.3704], ["Ga", 0.1667, 0.8333, 0.3704], ["Ga", 0.0, 0.0, 0.3704], ["Ga", 0.1667, 0.3333, 0.3704], ["Ga", 0.3333, 0.6667, 0.3704], ["Ga", 0.3333, 0.1667, 0.3704], ["Ga", 0.5, 0.5, 0.3704], ["Ga", 0.6667, 0.8333, 0.3704], ["Ga", 0.5, 0.0, 0.3704], ["Ga", 0.6667, 0.3333, 0.3704], ["Ga", 0.8333, 0.6667, 0.3704], ["Ga", 0.8333, 0.1667, 0.3704], ["N", 0.1667, 0.6667, 0.357], ["N", 0.3333, 1.0, 0.357], ["N", 0.1667, 0.1667, 0.357], ["N", 0.3333, 0.5, 0.357], ["N", 0.5, 0.8333, 0.357], ["N", 0.5, 0.3333, 0.357], ["N", 0.6667, 0.6667, 0.357], ["N", 0.8333, 1.0, 0.357], ["N", 0.6667, 0.1667, 0.357], ["N", 0.8333, 0.5, 0.357], ["N", 0.0, 0.8333, 0.357], ["N", 1.0, 0.3333, 0.357], ["H", 0.3333, 1.0, 0.3356], ["H", 0.1667, 0.1667, 0.3356], ["H", 0.3333, 0.5, 0.3356], ["H", 0.5, 0.8333, 0.3356], ["H", 0.6667, 0.6667, 0.3356], ["H", 0.6667, 0.1667, 0.3356], ["H", 0.8333, 0.5, 0.3356], ["H", 0.0, 0.8333, 0.3356], ["H", 1.0, 0.3333, 0.3356], ["Ga", 0.9993, 0.494, 0.0075], ["Ga", 0.1601, 0.8241, 0.0002], ["Ga", 0.0073, 0.005, 0.9972], ["Ga", 0.1672, 0.3427, 0.998], ["Ga", 0.3406, 0.6678, 0.0007], ["Ga", 0.3325, 0.1693, 0.0031], ["Ga", 0.5028, 0.4973, 0.9981], ["Ga", 0.67, 0.833, 0.001], ["Ga", 0.4998, 0.0006, 0.0004], ["Ga", 0.6651, 0.3315, 0.0001], ["Ga", 0.8345, 0.6719, 0.998], ["Ga", 0.8297, 0.165, 0.9959], ["N", 0.1695, 0.6618, 0.014], ["N", 0.3294, 0.9961, 0.0129], ["N", 0.1678, 0.1751, 0.0133], ["N", 0.3394, 0.5017, 0.0128], ["N", 0.5029, 0.8358, 0.0145], ["N", 0.5029, 0.3349, 0.0146], ["N", 0.6646, 0.6639, 0.0133], ["N", 0.8374, 0.0023, 0.0116], ["N", 0.6668, 0.1667, 0.0129], ["N", 0.8336, 0.5011, 0.0125], ["N", 0.0005, 0.8357, 0.0133], ["N", 0.9943, 0.3259, 0.0144], ["Ga", 0.1688, 0.6677, 0.0553], ["Ga", 0.3331, 0.9993, 0.0542], ["Ga", 0.1656, 0.1677, 0.0539], ["Ga", 0.3345, 0.4995, 0.0537], ["Ga", 0.5009, 0.8339, 0.0547], ["Ga", 0.5006, 0.3345, 0.0548], ["Ga", 0.6656, 0.6658, 0.0539], ["Ga", 0.8348, 0.0011, 0.0531], ["Ga", 0.6676, 0.1666, 0.0538], ["Ga", 0.8314, 0.5006, 0.0545], ["Ga", 0.9995, 0.8344, 0.0538], ["Ga", 0.999, 0.3295, 0.0549], ["N", 0.0, 0.5, 0.0679], ["N", 0.1667, 0.8333, 0.0679], ["N", 0.0, 0.0, 0.0679], ["N", 0.1667, 0.3333, 0.0679], ["N", 0.3333, 0.6667, 0.0679], ["N", 0.3333, 0.1667, 0.0679], ["N", 0.5, 0.5, 0.0679], ["N", 0.6667, 0.8333, 0.0679], ["N", 0.5, 0.0, 0.0679], ["N", 0.6667, 0.3333, 0.0679], ["N", 0.8333, 0.6667, 0.0679], ["N", 0.8333, 0.1667, 0.0679], ["Ga", 0.0, 0.5, 0.1089], ["Ga", 0.1667, 0.8333, 0.1089], ["Ga", 0.0, 0.0, 0.1089], ["Ga", 0.1667, 0.3333, 0.1089], ["Ga", 0.3333, 0.6667, 0.1089], ["Ga", 0.3333, 0.1667, 0.1089], ["Ga", 0.5, 0.5, 0.1089], ["Ga", 0.6667, 0.8333, 0.1089], ["Ga", 0.5, 0.0, 0.1089], ["Ga", 0.6667, 0.3333, 0.1089], ["Ga", 0.8333, 0.6667, 0.1089], ["Ga", 0.8333, 0.1667, 0.1089], ["N", 0.1667, 0.6667, 0.1223], ["N", 0.3333, 1.0, 0.1223], ["N", 0.1667, 0.1667, 0.1223], ["N", 0.3333, 0.5, 0.1223], ["N", 0.5, 0.8333, 0.1223], ["N", 0.5, 0.3333, 0.1223], ["N", 0.6667, 0.6667, 0.1223], ["N", 0.8333, 1.0, 0.1223], ["N", 0.6667, 0.1667, 0.1223], ["N", 0.8333, 0.5, 0.1223], ["N", 0.0, 0.8333, 0.1223], ["N", 1.0, 0.3333, 0.1223], ["Ga", 0.1667, 0.6667, 0.1634], ["Ga", 0.3333, 1.0, 0.1634], ["Ga", 0.1667, 0.1667, 0.1634], ["Ga", 0.3333, 0.5, 0.1634], ["Ga", 0.5, 0.8333, 0.1634], ["Ga", 0.5, 0.3333, 0.1634], ["Ga", 0.6667, 0.6667, 0.1634], ["Ga", 0.8333, 1.0, 0.1634], ["Ga", 0.6667, 0.1667, 0.1634], ["Ga", 0.8333, 0.5, 0.1634], ["Ga", 0.0, 0.8333, 0.1634], ["Ga", 1.0, 0.3333, 0.1634], ["N", 0.0, 0.5, 0.1768], ["N", 0.1667, 0.8333, 0.1768], ["N", 0.0, 0.0, 0.1768], ["N", 0.1667, 0.3333, 0.1768], ["N", 0.3333, 0.6667, 0.1768], ["N", 0.3333, 0.1667, 0.1768], ["N", 0.5, 0.5, 0.1768], ["N", 0.6667, 0.8333, 0.1768], ["N", 0.5, 0.0, 0.1768], ["N", 0.6667, 0.3333, 0.1768], ["N", 0.8333, 0.6667, 0.1768], ["N", 0.8333, 0.1667, 0.1768], ["Ga", 0.0, 0.5, 0.2178], ["Ga", 0.1667, 0.8333, 0.2178], ["Ga", 0.0, 0.0, 0.2178], ["Ga", 0.1667, 0.3333, 0.2178], ["Ga", 0.3333, 0.6667, 0.2178], ["Ga", 0.3333, 0.1667, 0.2178], ["Ga", 0.5, 0.5, 0.2178], ["Ga", 0.6667, 0.8333, 0.2178], ["Ga", 0.5, 0.0, 0.2178], ["Ga", 0.6667, 0.3333, 0.2178], ["Ga", 0.8333, 0.6667, 0.2178], ["Ga", 0.8333, 0.1667, 0.2178], ["N", 0.1667, 0.6667, 0.2312], ["N", 0.3333, 1.0, 0.2312], ["N", 0.1667, 0.1667, 0.2312], ["N", 0.3333, 0.5, 0.2312], ["N", 0.5, 0.8333, 0.2312], ["N", 0.5, 0.3333, 0.2312], ["N", 0.6667, 0.6667, 0.2312], ["N", 0.8333, 1.0, 0.2312], ["N", 0.6667, 0.1667, 0.2312], ["N", 0.8333, 0.5, 0.2312], ["N", 0.0, 0.8333, 0.2312], ["N", 1.0, 0.3333, 0.2312], ["H", 0.3333, 1.0, 0.2526], ["H", 0.1667, 0.1667, 0.2526], ["H", 0.3333, 0.5, 0.2526], ["H", 0.5, 0.8333, 0.2526], ["H", 0.6667, 0.6667, 0.2526], ["H", 0.6667, 0.1667, 0.2526], ["H", 0.8333, 0.5, 0.2526], ["H", 0.0, 0.8333, 0.2526], ["H", 1.0, 0.3333, 0.2526], ["Pr", 0.2605, 0.643, 0.7934], ["Si", 0.989, 0.4998, 0.7474], ["O", 0.6253, 0.209, 0.8725], ["O", 0.5688, 0.1885, 0.6687], ["O", 0.9801, 0.5258, 0.6277], ["O", 0.8159, 0.6794, 0.9614], ["O", 0.3562, 0.1822, 0.9647], ["O", 0.4175, 0.6993, 0.7552], ["O", 0.0545, 0.038, 0.9601], ["O", 0.3178, 0.8623, 0.7009], ["O", 0.5039, 0.9791, 0.9618], ["Si", 0.4908, 0.3137, 0.9491], ["O", 0.1648, 0.2335, 0.7547], ["Si", 0.3176, 0.3399, 0.7694], ["O", 0.0058, 0.1607, 0.7146], ["O", 0.6351, 0.3205, 0.9614], ["Si", 0.9132, 0.6306, 0.8883], ["O", 0.49, 0.5435, 0.6219], ["O", 0.6929, 0.9531, 0.7282], ["O", 0.2975, 0.8498, 0.9103], ["O", 0.1237, 0.6482, 0.7569], ["O", 0.9573, 0.787, 0.902], ["Pr", 0.3932, 0.1738, 0.8692], ["O", 0.4322, 0.117, 0.7368], ["O", 0.8841, 0.9699, 0.9065], ["Si", 0.2951, 0.9464, 0.817], ["O", 0.8598, 0.2213, 0.8791], ["Pr", 0.742, 0.2872, 0.9196], ["Si", 0.5278, 0.2827, 0.6487], ["O", 0.5059, 0.5579, 0.8963], ["Si", 0.7713, 0.8694, 0.7228], ["Si", 0.3455, 0.522, 0.636], ["Si", 0.3918, 0.7932, 0.8973], ["O", 0.2957, 0.624, 0.6211], ["O", 0.9235, 0.3851, 0.7732], ["Si", 0.8945, 0.415, 0.8062], ["O", 0.0396, 0.4236, 0.7245], ["O", 0.1545, 0.0474, 0.8939], ["Pr", 0.142, 0.5967, 0.9367], ["Si", 0.3515, 0.5045, 0.887], ["O", 0.803, 0.8348, 0.6917], ["O", 0.6422, 0.8262, 0.9623], ["O", 0.0469, 0.6129, 0.8867], ["O", 0.3003, 0.4195, 0.7974], ["O", 0.9793, 0.3924, 0.9188], ["O", 0.8023, 0.2339, 0.7037], ["Pr", 0.0609, 0.425, 0.8671], ["O", 0.3763, 0.1994, 0.6315], ["O", 0.2212, 0.0286, 0.8287], ["O", 0.8021, 0.4885, 0.8023], ["O", 0.7947, 0.9418, 0.7986], ["Si", 0.9661, 0.279, 0.7064], ["O", 0.3146, 0.5065, 0.8514], ["Pr", 0.8051, 0.6383, 0.7723], ["O", 0.1493, 0.8014, 0.6265], ["Si", 0.0812, 0.0806, 0.7332], ["Si", 0.286, 0.3696, 0.8316], ["O", 0.393, 0.5922, 0.6665], ["O", 0.0164, 0.0319, 0.6282], ["O", 0.4365, 0.4682, 0.7508], ["Si", 0.3344, 0.0889, 0.7627], ["O", 0.6648, 0.8459, 0.6259], ["O", 0.8127, 0.2822, 0.828], ["O", 0.9492, 0.9133, 0.855], ["Si", 0.5109, 0.843, 0.9517], ["O", 0.1465, 0.3976, 0.9632], ["O", 0.6572, 0.3358, 0.6249], ["O", 0.4412, 0.8263, 0.8657], ["O", 0.3706, 0.2341, 0.7794], ["O", 0.2209, 0.3619, 0.6287], ["O", 0.3006, 0.6195, 0.8981], ["O", 0.8295, 0.1805, 0.958], ["O", 0.1619, 0.0097, 0.7558], ["O", 0.6809, 0.0259, 0.846], ["O", 0.402, 0.333, 0.8406], ["O", 0.1428, 0.0448, 0.7046], ["Pr", 0.8183, 0.3245, 0.6587], ["O", 0.6621, 0.7021, 0.7352], ["Pr", 0.2133, 0.9801, 0.9373], ["O", 0.4961, 0.9572, 0.6238], ["O", 0.2328, 0.7851, 0.8224], ["Pr", 0.034, 0.0466, 0.8067], ["Pr", 0.1183, 0.1624, 0.6642], ["O", 0.4738, 0.2573, 0.9172], ["Si", 0.9886, 0.9406, 0.8888], ["O", 0.56, 0.4226, 0.6654], ["Pr", 0.7081, 0.7008, 0.9255], ["Si", 0.7411, 0.1865, 0.856], ["Si", 0.8562, 0.7606, 0.8389], ["Pr", 0.6495, 0.6614, 0.6623], ["O", 0.3403, 0.978, 0.784], ["O", 0.7722, 0.1241, 0.6291], ["O", 0.0191, 0.3097, 0.6735], ["Si", 0.5197, 0.9224, 0.8395], ["O", 0.9235, 0.9322, 0.7412], ["O", 0.8604, 0.6806, 0.6289], ["O", 0.1235, 0.2506, 0.834], ["O", 0.5189, 0.8177, 0.8148], ["O", 0.7885, 0.52, 0.9079], ["O", 0.6979, 0.7357, 0.8355], ["Si", 0.0012, 0.6772, 0.6401], ["Pr", 0.1118, 0.8096, 0.7174], ["Si", 0.6602, 0.8035, 0.8087], ["O", 0.8537, 0.6382, 0.8573], ["O", 0.6022, 0.6704, 0.7861], ["Si", 0.638, 0.9696, 0.6384], ["O", 0.0269, 0.683, 0.6732], ["O", 0.5277, 0.8396, 0.9176], ["Si", 0.5197, 0.6407, 0.755], ["O", 0.5851, 0.9256, 0.6698], ["O", 0.8908, 0.5608, 0.7355], ["O", 0.4501, 0.02, 0.8334], ["O", 0.3673, 0.7015, 0.9619], ["O", 0.05, 0.4958, 0.8196], ["Pr", 0.0194, 0.2035, 0.9308], ["O", 0.9305, 0.7905, 0.8085], ["Pr", 0.3323, 0.7848, 0.6594], ["O", 0.5005, 0.4607, 0.959], ["O", 0.2149, 0.3599, 0.8961], ["O", 0.1379, 0.7809, 0.9629], ["Pr", 0.5633, 0.0473, 0.7116]]}, "definitions": "The barrier for holes is the channel's valence edge less the insulator's, and that for electrons is the insulator's conduction edge less the channel's. By our own rule, the glass's valence edge passes over one filled level for every 20 anions, which in oxides usually puts it 0.2 to 0.7 eV under the highest, and with nitrogen can put it further. Its conduction edge passes over up to as many empty levels that are spread over fewer than ten atoms.", "run_times": ["r²SCAN and HSE06 on the channel's crystal in our DFT code (4 atoms): 11 s on 16 vCPUs (Intel Xeon).", "melt, quench and vibrations of the glass with PET-MAD, 6 runs (112 atoms): 1,250 to 3,687 s each on 4 vCPUs (AMD EPYC, Intel Xeon).", "r²SCAN relaxation of the glass in our DFT code, 6 runs (112 atoms): 266 to 708 s each on 16 vCPUs (Intel Xeon).", "levels of the glass in our DFT code, once with HSE06 and twice with dielectric-dependent PBE0, 6 runs (112 atoms): 241 to 460 s each on 16 vCPUs (AMD EPYC, Intel Xeon).", "melt and quench of the insulator on the channel with PET-MAD, 10 runs (289 atoms): 926 to 1,959 s each on 16 vCPUs (AMD EPYC, Intel Xeon).", "r²SCAN relaxation of the stack in our DFT code, 10 runs (379 atoms): 460 to 1,160 s each on 16 vCPUs (AMD EPYC, Intel Xeon)."]}